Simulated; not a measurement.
{"formula": "Gd3Mg3Hg2Zn", "space_group": "P-62m", "property": "plasma frequency and Fermi velocity", "method": {"name": "r²SCAN", "program": "The DFT code and BoltzTraP2 26.3.1", "known_error": "In our tests on 28 metals, its plasma frequencies missed the measured ones by 13% in the median and were mostly too high, most of all in the magnets Fe and FeSn, at 1.7 and 2.6 times the measured."}, "notes": ["BoltzTraP2 interpolated the bands from 593 irreducible k-points. The sums over the Fermi surface are at 300 K, without spin–orbit coupling. The plasma frequency is Drude's, unscreened. All electrons are taken to have one mean free path λ, which isn't calculated. Correlations that make electrons heavier are left out.", "These are the figures of the magnetic order that is given, and can change much with that order.", "The remaining notes are on the crystal's structure and ground state.", "r²SCAN can choose the wrong magnetic order in a metal."], "caution": "The crystal's structure or ground state is in some doubt; see the notes after the results.", "structure": {"cell": {"a": 7.812, "c": 4.145}, "sites": [["Gd", "3f", 0.4099, 0, 0], ["Mg", "3g", 0.7588, 0, 0.5], ["Hg", "2d", "1/3", "2/3", 0.5], ["Zn", "1a", 0, 0, 0]], "relaxed_in": "r²SCAN", "starting_structure": "a calculated one from the Open Quantum Materials Database"}, "values": {"plasma_frequency_eV": 2.46, "rms_fermi_velocity_1e5_m_per_s": 3.17, "resistivity_times_mean_free_path_1e-16_ohm_m2": 30.8, "lowest_plasma_frequency_eV": 1.84, "highest_plasma_frequency_eV": 3.38, "resistivity_times_mean_free_path_along_best_axis_1e-16_ohm_m2": 18.5, "resistivity_times_mean_free_path_along_worst_axis_1e-16_ohm_m2": 46.4}, "ground_state": {"method": "r²SCAN", "program": "dft", "energy_above_hull_meV_per_atom": 0, "magnetic_order": "antiferromagnetic"}, "notes_on_the_results": {"notes": ["The plasma frequency is 1.84 eV in the ab plane and 3.38 along c, with a root mean square of 2.46. On their own k-mesh, these sums have 0.56 states per eV and atom at the Fermi level.", "The resistivity times λ is 46.4 × 10⁻¹⁶ Ω m² in the ab plane and 18.5 along c, with a harmonic mean of 30.8.", "The remaining notes are on the crystal's structure and ground state.", "In its magnetic order, a distortion strains the crystal by up to 0.4% and shifts atoms by up to 0.02 Å, which is averaged out in the structure that is given."]}, "run_times": {"this_property": ["r²SCAN single point with band energies, 7 runs (18 atoms, 288 k-points, spin-polarised): from 1.9 min (bands at 38 k-points) to 12 min (bands at 320 k-points) on 16 vCPUs (Intel Xeon), summing to 43 min.", "BoltzTraP2, band interpolation and Boltzmann transport, 4 runs (18 atoms, 20 bands): from 3 s (38 irreducible k-points) to 6 s (593 irreducible k-points) on 4 vCPUs (Intel Xeon), summing to 16 s.", "Together these used 12 vCPU-hours."]}}